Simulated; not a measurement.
{"formula": "Ir2HfIn", "space_group": "I4/mmm", "property": "relaxed structure and formation energy", "method": {"name": "r²SCAN", "program": "our DFT code", "known_error": "On alloys and other crystals with few anions or none in our tests, it missed measured formation enthalpies by 0.05 eV per atom and volumes by 1.5% on average. Its competing phases and elements may have used one too. Put on one zero, their energies agreed within 0.13 meV per atom in nine of ten, but about one magnetic run in fifty ended in another state."}, "notes": ["A learned potential took the relaxation's first steps, and DFT finished it. No distortion of lower symmetry was looked for, except any that an order of spins or orbitals brings, so the crystal may be unstable against one.", "The values with spin–orbit coupling rest on a further run, with no atom moved. All the others leave it out. In our tests on six compounds, our DFT code and VASP differed by 0.01 eV per atom on average in the coupling's effect on the formation energy.", "The hull is built from a list of measured and predicted phases of these elements, in the same method. Most of those were relaxed by a learned potential and then loosely by DFT, which in a few left the potential's cell as it was.", "In our tests the cohesive energies of 22 transition metals missed by 0.4 eV per atom on average, and a compound carries its elements' errors in proportion.", "The states at the Fermi level are averaged over about 0.1 eV.", "The formation energy is relative to fcc Ir, hcp Hf and tetragonal In."], "structure": {"cell": {"a": 4.316, "c": 7.239}, "sites": [["Ir", "4d", 0, 0.5, 0.25], ["Hf", "2a", 0, 0, 0], ["In", "2b", 0, 0, 0.5]], "relaxed_in": "r²SCAN", "before_relaxation": {"source": "a calculated one from the Open Quantum Materials Database", "space_group": "I4/mmm", "cell": {"a": 4.34, "c": 7.293}, "sites": [["Ir", "4d", 0, 0.5, 0.25], ["Hf", "2a", 0, 0, 0], ["In", "2b", 0, 0, 0.5]]}}, "values": {"formation_energy_eV_per_atom": -0.76, "energy_above_hull_meV_per_atom": 0, "cohesive_energy_eV_per_atom": 6.51, "band_gap_eV": 0.0, "states_at_fermi_level_per_eV_per_atom": 0.21, "unenhanced_sommerfeld_coefficient_mJ_per_K2_per_mol_of_atoms": 0.5, "density_g_per_cm3": 16.7, "volume_Å3_per_atom": 16.85, "magnetic_order": "none", "formation_energy_with_spin_orbit_eV_per_atom": -0.745, "band_gap_with_spin_orbit_eV": 0.0, "states_at_fermi_level_with_spin_orbit_per_eV_per_atom": 0.22, "dimensions_of_bonding": 3, "is_polar": false, "nearest_neighbours_Å": {"Ir–Hf": 2.82, "Ir–In": 2.82}, "neighbours": {"Ir": "4 Hf at 2.82 Å, 4 In at 2.82 Å and 4 Ir at 3.05 Å [cuboctahedron]", "Hf": "8 Ir at 2.82 Å and 4 In at 3.05 Å [cuboctahedron]", "In": "8 Ir at 2.82 Å and 4 Hf at 3.05 Å [cuboctahedron]"}, "lowest_mixture_of_other_formulas": [{"formula": "Hf2Ir3In2", "space_group": "R-3m", "share_of_atoms": 0.636, "formation_energy_eV_per_atom": -0.773, "structure_is_by_analogy": true}, {"formula": "HfIr3", "space_group": "Pm-3m", "share_of_atoms": 0.273, "formation_energy_eV_per_atom": -0.848, "structure_is_from": "the Materials Project"}, {"formula": "IrIn3", "space_group": "Pnma", "share_of_atoms": 0.091, "formation_energy_eV_per_atom": -0.269, "structure_is_from": "the Materials Project"}], "energy_above_that_mixture_meV_per_atom": -12}, "notes_on_the_results": {"notes": ["Learned potentials relaxed some other structures of this formula and put them higher, and DFT didn't calculate them. The nearest is in space group Fm-3m, and is estimated to lie about 75 meV per atom higher.", "The relaxed crystal is itself among the listed phases, one from OQMD.", "No lower state came from starting with parallel spins."]}, "run_times": {"relaxation_and_ground_state": ["The learned potential PET-MAD, first guess at the structure, which DFT may not use (4 atoms): 10 s on 4 vCPUs (AMD EPYC).", "Our DFT code, r²SCAN single point, 4 runs (4 atoms): from 6 s (8×8×8 k-mesh, light settings) to 9 s (8×8×8 k-mesh, spin-polarised, light settings) on 4 vCPUs (AMD EPYC), summing to 30 s.", "Our DFT code, r²SCAN relaxation (4 atoms, 600 k-points, 4 steps): 13 s on 4 vCPUs (AMD EPYC).", "Our DFT code, r²SCAN relaxation (4 atoms, 3,456 k-points, 5 steps): 11 s on 16 vCPUs (AMD EPYC).", "Our DFT code, r²SCAN single point with band energies (4 atoms, 9×9×9 k-mesh, bands at 307 k-points): 15 s on 4 vCPUs (AMD EPYC).", "Our DFT code, r²SCAN single point with density of states (4 atoms, 2,025 k-points): 16 s on 4 vCPUs (AMD EPYC).", "Our DFT code, r²SCAN+SOC single point with density of states (4 atoms, 2,025 k-points): 16 s on 16 vCPUs (AMD EPYC).", "Together these used 13 vCPU-minutes."]}}